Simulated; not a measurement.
{"formula": "Lu2WO6", "space_group": "P2/c", "property": "point defect", "of": {"defect": "O vacancy", "site": ["O", "4g", 0.3476, 0.0332, 0.0696]}, "method": {"name": "r²SCAN supercell at one k-point, searched from several starting structures in PBEsol, corrected for its size, and set against HSE06's band edges", "program": "VASP 6.6.1, with our DFT code for the band edges and the permittivity, and pydefect 0.10.1 for the correction", "known_error": "Seven anion vacancies' levels were 0.6 eV from measured ones on average; formation energies were 0.5 eV off for Schottky and Frenkel pairs, nearly all in halides, and a like calculation of neutral oxygen vacancies was 0.8 eV off."}, "notes": ["The remaining notes are on the crystal's structure and ground state.", "In a wide-gap oxide of Ti, V, Nb, Ta, Mo or W, the gap in r²SCAN is typically 0 to 15% below the measured edge of absorption, by our tests.", "With spin–orbit coupling a gap in r²SCAN is usually too narrow, so it needn't be nearer the real one than the gap without."], "caution": "Some of these results are doubtful; see the notes after them.", "structure": {"cell": {"a": 7.536, "b": 5.258, "c": 11.195, "beta": 104.74}, "sites": [["Lu", "2e", 0, 0.1833, 0.25], ["Lu", "2f", 0.5, 0.2395, 0.25], ["Lu", "4g", 0.2963, 0.3167, 0.9213], ["W", "4g", 0.2213, 0.2438, 0.6132], ["O", "4g", 0.012, 0.142, 0.8863], ["O", "4g", 0.1326, 0.3466, 0.4499], ["O", "4g", 0.2105, 0.4827, 0.2291], ["O", "4g", 0.2894, 0.036, 0.7744], ["O", "4g", 0.3476, 0.0332, 0.0696], ["O", "4g", 0.4396, 0.4588, 0.604]], "relaxed_in": "r²SCAN", "starting_structure": "a measured one from the Crystallography Open Database"}, "values": {"host_band_gap_eV": 4.71, "stable_charges": [2, 1, 0], "further_charges_may_be_stable": true, "transition_levels": [{"charges": "+2/+1", "above_valence_band_eV": 3.55, "below_conduction_band_eV": 1.17}, {"charges": "+1/0", "above_valence_band_eV": 3.73, "below_conduction_band_eV": 0.99}], "formation_energy_with_fermi_level_at_valence_band_top_eV": {"+2": -5.13, "+1": -1.58, "0": 2.14}, "formation_energy_with_fermi_level_in_mid_gap_eV": -0.42, "growth_for_these_energies": {"favours_the_defect": "most", "chemical_potentials_from_elements_at_0_K_eV": {"O": -3.38}, "in_equilibrium_with": ["elemental W", "solid Lu₆WO₁₂ from the Materials Project"]}, "opposite_growth": {"chemical_potentials_from_elements_at_0_K_eV": {"O": -1.1}, "in_equilibrium_with": ["O₂ gas at 1000 K and 1 bar"], "adds_to_formation_energy_eV": 2.28}, "unpaired_electrons": {"+2": 0, "+1": 1, "0": 0}, "capture_of_a_carrier": {"charge_before": 1, "captures": "hole", "zero_phonon_line_eV": 3.55, "relaxation_energy_eV": 1.53, "mean_phonon_energy_meV": null, "huang_rhys_factor": null, "classical_barrier_to_nonradiative_capture_eV": null, "emission_peak_if_radiative_eV": 2.01, "emission_width_at_300_K_eV": 0.75}}, "ground_state": {"method": "r²SCAN", "program": "our DFT code", "energy_above_hull_meV_per_atom": 0, "magnetic_order": "none"}, "notes_on_the_results": {"notes": ["Charges from +2 to 0 were calculated, in a supercell of 72 atoms whose images lie 9.2 Å apart. There, at one mean-value k-point, away from Γ, VASP relaxed nine defect structures with PBEsol, and then, with r²SCAN, the best at each charge that the defect held. A relaxation stops, often at its first step in the second functional, once it is predicted to gain under 4 meV more in the first or 8 meV in the second, and that gain is counted. One that runs out of steps may have up to 50 meV left. The size correction (after Kumagai and Oba) uses a static permittivity of 16 to 29 by axis. Of three sites it is on the one that is lowest at a charge of +2, by 0.23 and 0.27 eV in PBEsol. Its other charges were started only there, and on another site its levels may differ. Of the six sites that O has, only three were calculated.", "Aligned by the mean electrostatic potential, HSE06's valence-band top lies 0.84 eV below r²SCAN's, and its conduction-band bottom 0.44 eV above r²SCAN's, whose gap is 3.43 eV with the supercell's settings. These values leave out spin–orbit coupling, which narrows the ground state's gap by 0.16 eV. Unless it is said below, a deep level stays put while those edges move, so its depth changes by that edge's shift.", "At a charge of +2, one O atom nearby moves 2.0 Å, into the empty site (so that the vacancy is then on that atom's site), and then has 1 W at 1.80 Å and 1 Lu at 2.28 Å. At a charge of +1, with one unpaired electron and 74% of the atoms' spin on one W, its nearest W (at first 1.87 Å away) moves about 0.2 Å outwards, and its nearest Lu (at first 2.19 Å away) moves about 0.1 Å outwards. At a charge of 0, its nearest W (at first 1.87 Å away) moves about 0.05 Å outwards, and its nearest Lu (at first 2.19 Å away) moves by under 0.05 Å on average.", "At a charge of +1 the defect can capture a hole from the valence-band top, which frees 3.55 eV. The atoms then rearrange, by 9.6 amu^½ Å in mass-weighted distance, and give 1.53 eV to phonons, so the emission peaks at 2.01 eV. Of that relaxation, 0.33 eV is the correction for the cell's size, mostly for the ions' polarisation beyond it. The motion and its forces are only those within the cell. An atom moves by 1.5 Å or more, so that distance is too long if a like site lies nearer. By the forces that set off that motion, the phonons' mean energy is 50 meV, and so the Huang–Rhys factor is 31. That makes the band 0.65 eV wide at half its height in the cold, and 0.75 eV at 300 K. The two states' parabolas cross 0.66 eV up, which is the classical barrier to capture without light. Any error in HSE06's gap passes into these energies. One pair of parabolas doesn't describe so long a move, so the phonons' energy, the Huang–Rhys factor and the barrier can't be trusted. In our tests in GaN, this method's emission peaks were 0.15 to 0.9 eV too low.", "No run was made at a negative charge, since the search stops where PBEsol shows no level of the defect's own for more electrons, so such a state isn't ruled out.", "O₂ is taken as no richer than at 1000 K and 1 bar, and all else is at 0 K. With the Fermi level less than 2.57 eV above the valence-band top its energy is below zero, so it would form until it had pushed the Fermi level back.", "The charge +1 is stable by only 0.09 eV, which is within this method's error, so it may not be stable at all. At a charge of +2 the vacancy has moved from the site that is named to a neighbouring one, which may be of another kind. Only the nearest neighbours are listed, so longer bonds may be left out. In such a compound of W, HSE06's gap may be too wide as well as too narrow, and the levels' depths err with it. The edges' error also passes into the formation energies of charged states, and of those with a shallow or localised carrier.", "The remaining notes are on the crystal's structure and ground state.", "Learned potentials relaxed some other structures of this formula and put them higher, and DFT didn't calculate them, so one may still be lower.", "The ground state's band edges weren't searched for again with spin–orbit coupling, so its gap with that may be too wide."]}, "run_times": {"this_property": ["Our DFT code, r²SCAN single point (36 atoms, 24 k-points): 49 s on 4 vCPUs (Intel Xeon Platinum 8488C).", "Our DFT code, HSE06 single point with band energies (36 atoms, 12 k-points, bands at 3 k-points): 3.9 min on 16 vCPUs (AMD EPYC).", "Our DFT code, r²SCAN single point with band energies (36 atoms, 50 k-points, bands at 4 k-points): 32 s on 4 vCPUs (Intel Xeon 6975P-C).", "Our DFT code, r²SCAN DFPT Γ-point phonons, permittivity and Born charges with their ground state (36 atoms, 24 k-points, further k-points of its own for the field's response): 1.8 min on 16 vCPUs (AMD EPYC).", "pydefect, finite-size charge corrections, 10 runs: 2 to 3 s each on 4 vCPUs (AMD EPYC), summing to 27 s.", "Its runs, timed or not, include those on the perfect crystal, and any on an element, but not those behind its hull of competing phases."]}}